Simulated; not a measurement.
{"formula": "Ni12P5", "space_group": "I4/m", "property": "Bader charges", "method": {"name": "r²SCAN, with Bader's analysis of the density", "program": "our DFT code", "known_error": "In our tests on over 100 crystals, our DFT code's and VASP's mean charges of an element differed by 0.01 e in the median, and by about 0.3 e at most, in perchlorates, where our DFT code's match a calculation with all the electrons."}, "notes": ["Sites are numbered by element in the order of the structure's list, and are given only where an element's atoms differ by 0.05 e or more.", "A Bader charge is not an oxidation state: in a salt it's usually smaller, and in an alloy it also counts how the atoms share the space.", "Our own script averages the atoms' charges, and gives any maximum of the density on a bond between two like atoms of a non-metal or metalloid to those atoms.", "Electrons between the atoms, as in an electride, count as an atom's unless the density has a maximum there."], "values": {"mean_charges_e": {"Ni": 0.17, "P": -0.4}, "charges_of_unlike_sites_e": {"Ni1": 0.21, "Ni2": 0.15, "P1": -0.32, "P2": -0.42}, "mean_basin_volumes_Å3": {"Ni": 10.0, "P": 12.7}}, "structure": {"cell": {"a": 8.54, "c": 5.023}, "sites": [["Ni", "8h", 0.0607, 0.3651, 0], ["Ni", "16i", 0.117, 0.8188, 0.2484], ["P", "2a", 0, 0, 0], ["P", "8h", 0.1949, 0.5866, 0]], "relaxed_in": "r²SCAN", "starting_structure": "a measured one from the Crystallography Open Database"}, "ground_state": {"method": "r²SCAN", "program": "our DFT code", "energy_above_hull_meV_per_atom": 0, "magnetic_order": "none"}, "run_times": {"this_property": ["Our DFT code, r²SCAN single point with Bader charges (17 atoms, 500 k-points): 24 s on 16 vCPUs (AMD EPYC)."]}}